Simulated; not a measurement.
{"formula": "Ta2AuZn", "space_group": "Cmm2", "property": "orbital make-up of the electronic states", "method": {"name": "r²SCAN, with Löwdin's projections of the states", "program": "our DFT code", "known_error": "In our tests on 61 crystals, our DFT code and VASP agreed within 0.05 eV on a centre and 1 point on a share nine times in ten, but another choice of orbitals often changes a share by 10 to 60% of itself, and typically moves a centre by 0.1 eV, or by 0.3 for an early metal's d and 0.7 for a metal's p."}, "notes": ["Our DFT code projects the states on free atoms' orbitals, made orthogonal by Löwdin's method, and our own script averages over energy, so counts and shares are approximate.", "A shell's centre is the mean energy of the middle 80% of its filled states, over all its element's atoms, and its marks are the means around their 10% and 90% points. Its count includes its share of the bonds, so a formally empty shell has one too.", "In our tests against measurement (in arXiv:1505.05245 and arXiv:2007.11150), r²SCAN put the d states of Zn and Cd 1.6 to 3.2 eV too high.", "Energies are from the Fermi level, and states are counted down to −12 eV, or −17 for Ta 5d and Zn 3d. A shell may have gaps between its marks, so its centre is a mean and needn't be a level. Weight in a distant band can pull a mark far out, and the centre too.", "Densities of states are of both spins, and are converged to about 5%, except beside narrow peaks and in dips. Those at the Fermi level are averaged over about 0.1 eV, so beside a steep edge they take in its tail.", "The rest of the states lies in shells that aren't named, such as most elements' outer s, or in no orbital, as between the atoms. Most metals' empty p shells aren't projected on, so their neighbours' counts and shares take in part of that weight.", "These states are calculated without spin–orbit coupling, which would split Au 5d and Ta 5d."], "values": {"filled_shells": {"Ta 5d": {"electrons_per_atom": 4.2, "centre_eV": -2.07, "lower_mark_eV": -4.8, "upper_mark_eV": -0.4}, "Au 5d": {"electrons_per_atom": 9.6, "centre_eV": -5.22, "lower_mark_eV": -6.9, "upper_mark_eV": -3.3}, "Zn 3d": {"electrons_per_atom": 9.9, "centre_eV": -7.55, "lower_mark_eV": -7.9, "upper_mark_eV": -6.8}}, "states_at_the_fermi_level_per_eV_per_atom": 0.59, "mean_states_per_eV_per_atom_in_ranges_from_the_fermi_level": {"−1.5 to 0 eV": 0.75, "−0.3 to 0 eV": 0.64, "0 to 0.3 eV": 0.46, "0 to 1.5 eV": 0.44}, "shares_at_the_fermi_level_percent": {"Ta 5d": 67, "Au 5d": 5, "Zn 3d": 1, "the rest": 27}, "states_at_the_fermi_level_per_eV_per_atom_of_its_element": {"Ta 5d": 0.79, "Au 5d": 0.12, "Zn 3d": 0.015}}, "structure": {"cell": {"a": 3.667, "b": 4.29, "c": 8.532}, "sites": [["Ta", "2a", 0, 0, 0], ["Ta", "2b", 0, 0.5, 0.2654], ["Au", "2a", 0, 0, 0.5217], ["Zn", "2b", 0, 0.5, 0.7563]], "relaxed_in": "r²SCAN", "starting_structure": "a calculated one from the Alexandria database"}, "ground_state": {"method": "r²SCAN", "program": "our DFT code", "energy_above_hull_meV_per_atom": 79, "magnetic_order": "none"}, "notes_on_the_results": {"notes": ["Within 1.5 eV of the Fermi level the density of states, per eV and atom and averaged over about 0.1 eV, is highest (1.00) at −1.35 eV. It stays above half of that from −2.08 to +0.08 eV, which reaches beyond those 1.5 eV. Within 1.5 eV of the Fermi level it is lowest (0.29) at +1.45 eV."]}, "run_times": {"this_property": ["Our DFT code, r²SCAN single point with density of states (4 atoms, 676 k-points, 4,232-point k-mesh for the density of states): 60 s on 4 vCPUs (AMD EPYC)."]}}